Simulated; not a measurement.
{"formula": "CsIO4", "space_group": "Pnma", "property": "phonon spectrum", "method": {"name": "harmonic phonons by finite displacements in r²SCAN", "program": "The DFT code for the forces and phonopy 4.13 for the interpolation, with our own scripts for the force constants and sums", "known_error": "In our tests of r²SCAN on insulators without moments, the highest optical frequency at Γ, without any longitudinal shift, was typically 1.3% from the measured one (91 crystals) and the entropy at 298 K 1.2% (62), with nine in ten within about 6 and 4%, but one soft polar mode was 30% too low."}, "notes": ["The force constants are from frozen waves at 8 distinct wavevectors, on a superlattice that is at least 11 Å across.", "The LO–TO splitting is from Born charges and ε∞ found by perturbation theory with r²SCAN.", "The optical frequencies at Γ are without the shift of the longitudinal modes.", "The sums over the modes are given whether or not the crystal survives to each temperature, and leave out anharmonicity and thermal expansion.", "An instability between the calculated wavevectors could be missed, as could a weak one to a uniform strain.", "The Debye temperature is that of a Debye spectrum with the same mean frequency, and can lie far from the usual one, which rests on the sound waves.", "The dispersion's lines are in the reciprocal axes of the conventional cell, and run from Γ up to the wave that doubles the primitive cell. A point with * is interpolated, which is least sure for the lowest branches, and can make a real mode imaginary. At ζ = 0 the longitudinal modes have their shift for that direction.", "Wavevectors q are in the reciprocal axes of the conventional cell.", "The values leave out spin–orbit coupling.", "The remaining notes are on the crystal's structure and ground state.", "The gap in r²SCAN is typically 20 to 30% too narrow, by our tests."], "structure": {"cell": {"a": 5.821, "b": 6.063, "c": 14.426}, "sites": [["Cs", "4c", 0.0214, 0.25, 0.1298], ["I", "4c", 0.4592, 0.25, 0.8835], ["O", "4c", 0.1359, 0.25, 0.5162], ["O", "4c", 0.1646, 0.25, 0.9164], ["O", "8d", 0.0171, 0.0107, 0.6834]], "relaxed_in": "r²SCAN", "starting_structure": "a measured one from the Crystallography Open Database"}, "values": {"has_imaginary_modes": false, "highest_frequency_cm-1": 885, "optical_frequencies_at_gamma_cm-1": [20, 20, 25, 26, 34, 38, 41, 47, 48, 48, 51, 52, 53, 56, 59, 61, 65, 66, 72, 75, 77, 78, 79, 80, 84, 84, 89, 91, 92, 95, 98, 102, 104, 253, 261, 261, 264, 265, 266, 270, 271, 287, 292, 296, 296, 297, 300, 311, 316, 316, 322, 324, 324, 809, 809, 809, 809, 845, 847, 847, 849, 850, 850, 855, 858, 859, 864, 869, 877], "highest_longitudinal_frequency_at_gamma_cm-1": 885, "frequencies_at_zone_boundary_cm-1": {"q = (0, 0, 1/2)": [12, 12, 16, 16, 24, 24, 30, 30, 38, 38, 47, 47, 48, 48, 52, 52, 58, 58, 64, 64, 69, 69, 75, 75, 82, 82, 84, 84, 90, 90, 91, 91, 98, 98, 104, 104, 256, 256, 262, 262, 269, 269, 270, 270, 294, 294, 296, 296, 303, 303, 316, 316, 322, 322, 324, 324, 809, 809, 809, 809, 845, 845, 849, 849, 850, 850, 858, 858, 866, 866, 879, 879], "q = (1/2, 0, 0)": [27, 27, 32, 32, 34, 34, 39, 39, 48, 48, 49, 49, 50, 50, 54, 54, 57, 57, 70, 70, 72, 72, 75, 75, 78, 78, 79, 79, 91, 91, 94, 94, 94, 94, 97, 97, 255, 255, 262, 262, 265, 265, 267, 267, 291, 291, 296, 296, 303, 303, 316, 316, 324, 324, 328, 328, 809, 809, 810, 810, 850, 850, 854, 854, 855, 855, 858, 858, 860, 860, 872, 872], "q = (1/2, 0, 1/2)": [28, 28, 30, 30, 33, 33, 40, 40, 45, 45, 49, 49, 50, 50, 57, 57, 61, 61, 72, 72, 72, 72, 72, 72, 78, 78, 79, 79, 91, 91, 94, 94, 94, 94, 96, 96, 255, 255, 262, 262, 264, 264, 267, 267, 293, 293, 296, 296, 300, 300, 316, 316, 326, 326, 326, 326, 809, 809, 809, 809, 852, 852, 854, 854, 855, 855, 855, 855, 862, 862, 872, 872], "q = (0, 1/2, 0)": [31, 31, 33, 33, 40, 40, 42, 42, 46, 46, 48, 48, 54, 54, 55, 55, 60, 60, 64, 64, 73, 73, 76, 76, 81, 81, 81, 81, 93, 93, 97, 97, 101, 101, 109, 109, 254, 254, 260, 260, 266, 266, 266, 266, 288, 288, 294, 294, 309, 309, 312, 312, 324, 324, 329, 329, 809, 809, 809, 809, 846, 846, 847, 847, 852, 852, 858, 858, 863, 863, 884, 884], "q = (1/2, 1/2, 0)": [32, 32, 32, 32, 39, 39, 39, 39, 47, 47, 47, 47, 54, 54, 54, 54, 64, 64, 64, 64, 72, 72, 72, 72, 80, 80, 80, 80, 91, 91, 91, 91, 104, 104, 104, 104, 256, 256, 256, 256, 272, 272, 272, 272, 294, 294, 294, 294, 311, 311, 311, 311, 321, 321, 321, 321, 809, 809, 809, 809, 850, 850, 850, 850, 857, 857, 857, 857, 866, 866, 866, 866], "q = (0, 1/2, 1/2)": [32, 32, 33, 33, 35, 35, 42, 42, 45, 45, 49, 49, 55, 55, 58, 58, 61, 61, 64, 64, 73, 73, 75, 75, 79, 79, 82, 82, 91, 91, 96, 96, 104, 104, 109, 109, 254, 254, 259, 259, 264, 264, 269, 269, 288, 288, 294, 294, 310, 310, 310, 310, 326, 326, 328, 328, 809, 809, 809, 809, 845, 845, 847, 847, 853, 853, 854, 854, 865, 865, 884, 884], "q = (1/2, 1/2, 1/2)": [33, 33, 33, 33, 38, 38, 38, 38, 46, 46, 46, 46, 53, 53, 53, 53, 65, 65, 65, 65, 73, 73, 73, 73, 79, 79, 79, 79, 91, 91, 91, 91, 104, 104, 104, 104, 256, 256, 256, 256, 272, 272, 272, 272, 294, 294, 294, 294, 311, 311, 311, 311, 322, 322, 322, 322, 809, 809, 809, 809, 851, 851, 851, 851, 856, 856, 856, 856, 867, 867, 867, 867]}, "dispersion_cm-1": {"(ζ, 0, 0)": {"ζ = 0": [0, 0, 0, 20, 20, 25, 25, 38, 41, 41, 47, 48, 48, 51, 52, 53, 56, 59, 61, 65, 66, 72, 75, 77, 79, 80, 83, 84, 89, 91, 92, 95, 96, 98, 102, 105, 253, 261, 261, 264, 265, 266, 270, 271, 287, 292, 296, 296, 300, 311, 316, 316, 319, 322, 324, 329, 809, 809, 809, 809, 845, 847, 849, 850, 850, 855, 858, 859, 864, 869, 870, 879], "ζ = 1/4*": [17, 20, 26, 26, 29, 30, 32, 36, 40, 44, 45, 45, 47, 52, 56, 58, 60, 61, 65, 67, 68, 72, 74, 76, 79, 80, 80, 82, 89, 91, 94, 94, 95, 97, 100, 102, 254, 257, 261, 264, 264, 266, 268, 269, 289, 291, 296, 297, 300, 311, 315, 316, 316, 324, 329, 330, 809, 809, 810, 810, 847, 848, 851, 852, 853, 857, 857, 858, 863, 867, 870, 874], "ζ = 1/2": [27, 27, 32, 32, 34, 34, 39, 39, 48, 48, 49, 49, 50, 50, 54, 54, 57, 57, 70, 70, 72, 72, 75, 75, 78, 78, 79, 79, 91, 91, 94, 94, 94, 94, 97, 97, 255, 255, 262, 262, 265, 265, 267, 267, 291, 291, 296, 296, 303, 303, 316, 316, 324, 324, 328, 328, 809, 809, 810, 810, 850, 850, 854, 854, 855, 855, 858, 858, 860, 860, 872, 872]}, "(0, ζ, 0)": {"ζ = 0": [0, 0, 0, 20, 20, 25, 25, 34, 38, 41, 48, 48, 51, 52, 53, 56, 59, 59, 61, 65, 66, 72, 75, 78, 79, 79, 80, 84, 84, 91, 92, 95, 98, 101, 102, 105, 253, 261, 263, 264, 265, 266, 270, 271, 287, 292, 296, 297, 300, 311, 316, 316, 322, 323, 324, 324, 809, 809, 809, 809, 845, 847, 847, 849, 850, 850, 855, 859, 864, 869, 877, 885], "ζ = 1/4*": [16, 20, 25, 30, 31, 32, 39, 41, 43, 43, 45, 46, 54, 55, 55, 59, 60, 61, 61, 67, 67, 69, 72, 75, 76, 82, 82, 87, 88, 91, 95, 96, 98, 99, 107, 107, 252, 259, 260, 264, 265, 267, 267, 269, 287, 290, 292, 295, 306, 311, 314, 316, 318, 326, 326, 329, 809, 809, 809, 809, 845, 846, 847, 848, 849, 854, 857, 860, 862, 864, 882, 885], "ζ = 1/2": [31, 31, 33, 33, 40, 40, 42, 42, 46, 46, 48, 48, 54, 54, 55, 55, 60, 60, 64, 64, 73, 73, 76, 76, 81, 81, 81, 81, 93, 93, 97, 97, 101, 101, 109, 109, 254, 254, 260, 260, 266, 266, 266, 266, 288, 288, 294, 294, 309, 309, 312, 312, 324, 324, 329, 329, 809, 809, 809, 809, 846, 846, 847, 847, 852, 852, 858, 858, 863, 863, 884, 884]}, "(0, 0, ζ)": {"ζ = 0": [0, 0, 0, 20, 20, 25, 26, 34, 38, 41, 47, 48, 48, 52, 53, 56, 57, 59, 61, 65, 66, 72, 75, 77, 78, 79, 84, 84, 89, 89, 91, 92, 98, 98, 102, 105, 253, 261, 261, 264, 265, 266, 270, 272, 292, 296, 296, 297, 300, 304, 316, 316, 322, 322, 324, 324, 809, 809, 809, 809, 845, 847, 847, 849, 850, 850, 858, 859, 864, 869, 877, 881], "ζ = 1/4*": [6, 8, 16, 17, 22, 23, 25, 35, 38, 43, 44, 47, 48, 49, 52, 53, 56, 60, 62, 67, 69, 69, 72, 78, 79, 80, 83, 86, 87, 90, 91, 92, 98, 98, 103, 104, 254, 259, 261, 263, 267, 267, 270, 272, 292, 296, 296, 296, 301, 304, 316, 316, 322, 322, 324, 324, 809, 809, 809, 809, 845, 846, 848, 849, 850, 850, 858, 859, 865, 868, 878, 880], "ζ = 1/2": [12, 12, 16, 16, 24, 24, 30, 30, 38, 38, 47, 47, 48, 48, 52, 52, 58, 58, 64, 64, 69, 69, 75, 75, 82, 82, 84, 84, 90, 90, 91, 91, 98, 98, 104, 104, 256, 256, 262, 262, 269, 269, 270, 270, 294, 294, 296, 296, 303, 303, 316, 316, 322, 322, 324, 324, 809, 809, 809, 809, 845, 845, 849, 849, 850, 850, 858, 858, 866, 866, 879, 879]}}, "density_of_states": {"bin_width_cm-1": 50, "percent_of_modes": [17, 30, 3, 0, 0, 17, 11, 0, 0, 0, 0, 0, 0, 0, 0, 0, 9, 13]}, "mean_frequency_cm-1": 300, "mean_frequency_by_element_cm-1": {"Cs": 57, "I": 223, "O": 381}, "debye_temperature_of_the_mean_frequency_K": 576, "widest_gap_cm-1": 478, "branch_groups": [{"branches": 36, "range_cm-1": [0, 109], "kinetic_energy_percent": {"O": 44, "Cs": 33, "I": 22}}, {"branches": 8, "range_cm-1": [252, 272], "kinetic_energy_percent": {"O": 99}}, {"branches": 12, "range_cm-1": [287, 330], "kinetic_energy_percent": {"O": 84, "I": 16}}, {"branches": 4, "range_cm-1": [808, 810], "kinetic_energy_percent": {"O": 100}}, {"branches": 12, "range_cm-1": [845, 885], "kinetic_energy_percent": {"O": 84, "I": 16}}], "zero_point_energy_meV_per_atom": 55.9, "vibrational_free_energy_meV_per_atom": {"50 K": 54, "100 K": 48, "200 K": 26, "298 K": -5, "600 K": -137, "1000 K": -368}, "vibrational_entropy_J_per_K_mol_atoms": {"50 K": 7.8, "100 K": 15.7, "200 K": 26.5, "298 K": 34.0, "600 K": 49.1, "1000 K": 61.2}, "isochoric_heat_capacity_J_per_K_mol_atoms": {"50 K": 9.5, "100 K": 13.5, "200 K": 17.6, "298 K": 19.9, "600 K": 23.1, "1000 K": 24.2}, "isochoric_specific_heat_at_298_K_J_per_g_K": 0.368, "mean_on_site_force_constant_N_per_m": {"Cs": 30, "I": 1001, "O": 229}, "rms_displacement_along_one_axis_at_298_K_Å": {"Cs": 0.178, "I": 0.159, "O": 0.23}, "rms_displacement_along_one_axis_at_0_K_Å": {"Cs": 0.052, "I": 0.046, "O": 0.086}, "rms_displacement_by_axis_at_298_K_Å": {"Cs": {"a": 0.19, "b": 0.178, "c": 0.165}, "I": {"a": 0.155, "b": 0.172, "c": 0.151}, "O": {"a": 0.231, "b": 0.236, "c": 0.224}}}, "measured": ["Measured: standard entropy 184 J/(mol K).", "Measured: standard entropy 184 J/(mol K), or 30.7 J/(K·mol of atoms) (298 K)."], "ground_state": {"method": "r²SCAN", "program": "dft", "energy_above_hull_meV_per_atom": 108, "magnetic_order": "none"}, "notes_on_the_results": {"notes": ["The zone's boundary is listed only where a wave doubles the cell. The softest mode there has 40% of its kinetic energy on I, 39% on Cs and 20% on O, and moves the atoms mostly along b."]}, "run_times": {"this_property": ["r²SCAN single point (24 atoms, 64 k-points): 46 s on 4 vCPUs (AMD EPYC).", "r²SCAN single point, 93 runs: from 17 s (24 atoms, 64 k-points) to 50 s (48 atoms, 32 k-points) on 16 vCPUs (AMD EPYC), summing to 50 min.", "r²SCAN DFPT permittivity and Born charges with their ground state (24 atoms, 18 k-points, further k-points of its own for the field's response): 22 s on 16 vCPUs (AMD EPYC).", "phonopy, phonon spectrum and thermal properties from given force constants (24 atoms): 5 s on 4 vCPUs (AMD EPYC).", "phonopy, phonon density of states from given force constants (24 atoms): 2 s on 4 vCPUs (AMD EPYC).", "phonopy, phonon dispersion from given force constants (24 atoms): 2 s on 4 vCPUs (AMD EPYC).", "Together these used 14 vCPU-hours."]}}